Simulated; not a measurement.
{"formula": "KAg(SO4)2", "space_group": "P-1", "property": "orbital make-up of the electronic states", "method": {"name": "r²SCAN, with Löwdin's projections of the states", "program": "our DFT code", "known_error": "In our tests on 61 crystals, our DFT code and VASP agreed within 0.05 eV on a centre and 1 point on a share nine times in ten, but another choice of orbitals often changes a share by 10 to 60% of itself, and typically moves a centre by 0.1 eV, or by 0.3 for an early metal's d and 0.7 for a metal's p."}, "notes": ["Our DFT code projects the states on free atoms' orbitals, made orthogonal by Löwdin's method, and our own script averages over energy, so counts and shares are approximate.", "A shell's centre is the mean energy of the middle 80% of its filled states, over all its element's atoms, and its marks are the means around their 10% and 90% points. Its count includes its share of the bonds, so a formally empty shell has one too.", "What a shell has below the lowest energy that is counted, as in the 2s bands of N, O and F, is left out, so its count can be short.", "Energies are from the valence-band top, and states are counted down to −12 eV, or −17 for K 3p. A shell may have gaps between its marks, so its centre is a mean and needn't be a level. Weight in a distant band can pull a mark far out, and the centre too.", "The shares of the highest filled and the lowest empty state are means over any states that are degenerate with them. Those within 0.3 eV can differ, since a flatter band nearby can outweigh that state.", "The rest of the states lies in shells that aren't named, such as most elements' outer s, or in no orbital, as between the atoms. Most metals' empty p shells aren't projected on, so their neighbours' counts and shares take in part of that weight.", "The remaining notes are on the crystal's structure and ground state.", "In our tests on oxides and fluorides of Cu or Ag that is beyond divalent, the gap in r²SCAN was typically 45 to 65% narrower than HSE06's, which may itself be too wide."], "structure": {"cell": {"a": 4.413, "b": 4.926, "c": 8.602, "alpha": 76.87, "beta": 85.49, "gamma": 69.19}, "sites": [["K", "1a", 0, 0, 0], ["Ag", "1b", 0, 0, 0.5], ["S", "2i", 0.4132, 0.3587, 0.2717], ["O", "2i", 0.2138, 0.3062, 0.4192], ["O", "2i", 0.2548, 0.8878, 0.7046], ["O", "2i", 0.2864, 0.3323, 0.1277], ["O", "2i", 0.4357, 0.6467, 0.2673]], "relaxed_in": "r²SCAN", "starting_structure": "a calculated one from the Open Quantum Materials Database"}, "values": {"filled_shells": {"K 3p": {"electrons_per_atom": 6.0, "centre_eV": -10.69, "lower_mark_eV": -10.7, "upper_mark_eV": -10.6}, "Ag 4d": {"electrons_per_atom": 9.2, "centre_eV": -3.44, "lower_mark_eV": -6.1, "upper_mark_eV": -1.6}, "S 3p": {"electrons_per_atom": 1.2, "centre_eV": -5.92, "lower_mark_eV": -7.7, "upper_mark_eV": -3.0}, "O 2p": {"electrons_per_atom": 4.8, "centre_eV": -2.86, "lower_mark_eV": -7.0, "upper_mark_eV": -0.4}}, "shares_within_0.3_eV_of_the_valence_band_top_percent": {"O 2p": 93, "Ag 4d": 5, "the rest": 1}, "shares_within_0.3_eV_of_the_conduction_band_bottom_percent": {"O 2p": 62, "Ag 4d": 33, "S 3p": 1, "the rest": 5}, "shares_of_the_highest_filled_state_percent": {"O 2p": 92, "Ag 4d": 7, "the rest": 1}, "shares_of_the_lowest_empty_state_percent": {"O 2p": 61, "Ag 4d": 33, "S 3p": 1, "the rest": 5}}, "ground_state": {"method": "r²SCAN", "program": "our DFT code", "energy_above_hull_meV_per_atom": 23, "magnetic_order": "none"}, "notes_on_the_results": {"notes": ["The highest energy at which K 3p holds most of the states is −10.60 eV, and the next band begins 0.90 eV above that."]}, "run_times": {"this_property": ["Our DFT code, r²SCAN single point with density of states (12 atoms, 108 k-points, 1,274-point k-mesh for the density of states): 66 s on 16 vCPUs (Intel Xeon)."]}}